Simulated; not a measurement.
{"series": "Guests in place of Al at the coincidence interface of Al3Sc(111) with Ru(0001)", "what_changes": "the guest", "about": "These values are gathered from the members' own records, and the series may have further members that aren't given here. A pair of members is compared in the methods that have both. The methods disagree on it if two put it in opposite orders, each by more than any stated margin, and it's otherwise too close to tell if one is within that margin. Signs are counted likewise. A percentage is null where the mean size is within the margin. Agreement between methods doesn't show that they're right.", "quantities": [{"quantity": "segregation energy, in eV: the guest's lowest form at the interface less its lowest in the bulk, so negative where it's bound", "methods_and_checks": [{"for": ["Si in place of Al", "P in place of Al", "S in place of Al", "Cl in place of Al", "Sc in place of Al", "Ti in place of Al", "Cu in place of Al", "Mo in place of Al", "Ru in place of Al", "W in place of Al"], "about": "r²SCAN relaxations, from a learned potential's search, with the other methods as single points on those structures, scaled to their own lattices. They're at 0 K, with one guest in a small periodic cell. A guest is kept to its named sort of site, in the bulk too, though it may prefer another. In our tests on 6 cases at interfaces, twice the area moved the lowest segregation energy by 0.04 eV on average (8% of the mean size, and at most 0.11 eV), and the change in the work of separation by 0.07 eV on average (8% of the mean size, and at most 0.18 eV). Harder searches on other potentials found a form over 0.05 eV lower, in the bulk or at the interface, in none of 20 random cases, and on the faces in 4 of 20. None of those tests had a compound wire or SiO2. Too few measurements could be compared to pass or fail our segregation energies at interfaces. Against the only one, a loosely measured enthalpy at Al's interface with Al₂O₃, r²SCAN bound the guest too weakly, by 57% of the measured size."}, {"for": ["Co in place of Al"], "about": "r²SCAN relaxations, from a learned potential's search, with the other methods as single points on those structures, scaled to their own lattices. They're at 0 K, with one guest in a small periodic cell. A guest is kept to its named sort of site, in the bulk too, though it may prefer another. In our tests on 6 cases at interfaces, twice the area moved the lowest segregation energy by 0.04 eV on average (8% of the mean size, and at most 0.11 eV), and the change in the work of separation by 0.07 eV on average (8% of the mean size, and at most 0.18 eV). Harder searches on other potentials found a form over 0.05 eV lower, in the bulk or at the interface, in none of 20 random cases, and on the faces in 4 of 20. None of those tests had a compound wire or SiO2. Too few measurements could be compared to pass or fail our segregation energies at interfaces. Against the only one, a loosely measured enthalpy at Al's interface with Al₂O₃, r²SCAN bound the guest too weakly, by 57% of the measured size."}], "members": [{"member": "Si in place of Al", "r²SCAN": -0.42, "PBEsol": -0.34, "RPBE": -0.39}, {"member": "P in place of Al", "r²SCAN": -0.88, "PBEsol": -0.73, "RPBE": -0.76}, {"member": "S in place of Al", "note": "In its lowest form at the interface the two sides have sheared by 0.4 Å, which one atom couldn't do to a wide interface, so its energy depends on the cell's coverage.", "r²SCAN": -1.03, "PBEsol": -0.95, "RPBE": -0.85}, {"member": "Cl in place of Al", "note": "In its lowest form at the interface the two sides have sheared by 0.4 Å, which one atom couldn't do to a wide interface, so its energy depends on the cell's coverage.", "r²SCAN": -1.09, "PBEsol": -0.9, "RPBE": -0.79}, {"member": "Sc in place of Al", "r²SCAN": -0.6, "PBEsol": -0.52, "RPBE": -0.46}, {"member": "Ti in place of Al", "r²SCAN": -0.42, "PBEsol": -0.58, "RPBE": -0.44}, {"member": "Co in place of Al", "r²SCAN": 0.04, "PBEsol": 0.13, "RPBE": 0.13}, {"member": "Cu in place of Al", "r²SCAN": 0.14, "PBEsol": 0.15, "RPBE": 0.15}, {"member": "Mo in place of Al", "r²SCAN": -0.18, "PBEsol": -0.15, "RPBE": -0.11}, {"member": "Ru in place of Al", "r²SCAN": 0.05, "PBEsol": 0.07, "RPBE": 0.1}, {"member": "W in place of Al", "r²SCAN": -0.18, "PBEsol": -0.16, "RPBE": -0.12}], "agreement": {"margin": 0.05, "PBEsol against r²SCAN": {"on_each_member's_sign": {"agree": 9, "disagree": 0, "too_close_to_tell": 2}, "on_each_pair's_order": {"agree": 49, "disagree": 1, "too_close_to_tell": 5}, "mean_difference": 0.0536, "mean_absolute_difference_as_percent_of_the_mean_size": 18.1, "mean_absolute_difference_in_changes_between_members_as_percent_of_their_mean_size": 18.8}, "RPBE against r²SCAN": {"on_each_member's_sign": {"agree": 9, "disagree": 0, "too_close_to_tell": 2}, "on_each_pair's_order": {"agree": 47, "disagree": 1, "too_close_to_tell": 7}, "mean_difference": 0.0936, "mean_absolute_difference_as_percent_of_the_mean_size": 21.3, "mean_absolute_difference_in_changes_between_members_as_percent_of_their_mean_size": 19.4}}}, {"quantity": "change in the ideal work of separation, in eV for each guest, when the interface is parted into two free faces, with the guest on the face of the wire", "methods_and_checks": ["r²SCAN relaxations, from a learned potential's search, with the other methods as single points on those structures, scaled to their own lattices. They're at 0 K, with one guest in a small periodic cell. A guest is kept to its named sort of site, in the bulk too, though it may prefer another. In our tests on 6 cases at interfaces, twice the area moved the lowest segregation energy by 0.04 eV on average (8% of the mean size, and at most 0.11 eV), and the change in the work of separation by 0.07 eV on average (8% of the mean size, and at most 0.18 eV). Harder searches on other potentials found a form over 0.05 eV lower, in the bulk or at the interface, in none of 20 random cases, and on the faces in 4 of 20. None of those tests had a compound wire or SiO2. This sort missed its lab check, of the sign of a guest's effect on adhesion. With the guest in the lowest form that counted on either face, r²SCAN (in some cases r²SCAN+rVV10) had the right sign in 12 of 13 cases where it lowers a measured adhesion, and in 6 of 11 where it raises one (3 of 11 before we found values on oxides' faces unsound, and stopped counting them). With the guest kept on the wire's face those were 9 of 13 and 9 of 11. Most of the measurements are loose, and a bare face can be far more reactive than a real one."], "members": [{"member": "Si in place of Al", "note": "The clean Al3Sc parts more easily within itself, so this isn't where the joint would break, and its own atoms may also gain by staying on the other face.", "r²SCAN": -0.14, "PBEsol": -0.14, "RPBE": -0.12}, {"member": "P in place of Al", "note": "The clean Al3Sc parts more easily within itself, so this isn't where the joint would break, and its own atoms may also gain by staying on the other face.", "r²SCAN": -0.37, "PBEsol": -0.38, "RPBE": -0.34}, {"member": "S in place of Al", "note": "In its lowest form at the interface the two sides have sheared by 0.4 Å, which one atom couldn't do to a wide interface, so its energy depends on the cell's coverage. The clean Al3Sc parts more easily within itself, so this isn't where the joint would break, and its own atoms may also gain by staying on the other face.", "r²SCAN": -1.11, "PBEsol": -0.69, "RPBE": -1.09}, {"member": "Cl in place of Al", "note": "In its lowest form at the interface the two sides have sheared by 0.4 Å, which one atom couldn't do to a wide interface, so its energy depends on the cell's coverage. The clean Al3Sc parts more easily within itself, so this isn't where the joint would break, and its own atoms may also gain by staying on the other face.", "r²SCAN": -2.27, "PBEsol": -1.92, "RPBE": -2.24}, {"member": "Sc in place of Al", "note": "The clean Al3Sc parts more easily within itself, so this isn't where the joint would break, and its own atoms may also gain by staying on the other face.", "r²SCAN": -0.07, "PBEsol": 0.03, "RPBE": 0.03}, {"member": "Ti in place of Al", "note": "The clean Al3Sc parts more easily within itself, so this isn't where the joint would break, and its own atoms may also gain by staying on the other face.", "r²SCAN": 0.45, "PBEsol": 0.62, "RPBE": 0.53}, {"member": "Cu in place of Al", "note": "The clean Al3Sc parts more easily within itself, so this isn't where the joint would break, and its own atoms may also gain by staying on the other face.", "r²SCAN": 0.34, "PBEsol": 0.32, "RPBE": 0.32}, {"member": "Mo in place of Al", "note": "The clean Al3Sc parts more easily within itself, so this isn't where the joint would break, and its own atoms may also gain by staying on the other face.", "r²SCAN": 0.3, "PBEsol": 0.29, "RPBE": 0.32}, {"member": "Ru in place of Al", "note": "The clean Al3Sc parts more easily within itself, so this isn't where the joint would break, and its own atoms may also gain by staying on the other face.", "r²SCAN": 0.38, "PBEsol": 0.36, "RPBE": 0.39}, {"member": "W in place of Al", "note": "The clean Al3Sc parts more easily within itself, so this isn't where the joint would break, and its own atoms may also gain by staying on the other face.", "r²SCAN": 0.3, "PBEsol": 0.28, "RPBE": 0.31}], "agreement": {"margin": 0.05, "all methods": {"on_each_member's_sign": {"agree": 9, "disagree": 0, "too_close_to_tell": 1}, "on_each_pair's_order": {"agree": 41, "disagree": 0, "too_close_to_tell": 4}}, "PBEsol against r²SCAN": {"on_each_member's_sign": {"agree": 9, "disagree": 0, "too_close_to_tell": 1}, "on_each_pair's_order": {"agree": 41, "disagree": 0, "too_close_to_tell": 4}, "mean_difference": 0.096, "mean_absolute_difference_as_percent_of_the_mean_size": 19.5, "mean_absolute_difference_in_changes_between_members_as_percent_of_their_mean_size": 19.5}, "RPBE against r²SCAN": {"on_each_member's_sign": {"agree": 9, "disagree": 0, "too_close_to_tell": 1}, "on_each_pair's_order": {"agree": 41, "disagree": 0, "too_close_to_tell": 4}, "mean_difference": 0.03, "mean_absolute_difference_as_percent_of_the_mean_size": 5.9, "mean_absolute_difference_in_changes_between_members_as_percent_of_their_mean_size": 4.2}}}, {"quantity": "change in the ideal work of separation, in eV for each guest, when the interface is parted into two free faces, with the guest on the face of the other material", "methods_and_checks": ["r²SCAN relaxations, from a learned potential's search, with the other methods as single points on those structures, scaled to their own lattices. They're at 0 K, with one guest in a small periodic cell. A guest is kept to its named sort of site, in the bulk too, though it may prefer another. In our tests on 6 cases at interfaces, twice the area moved the lowest segregation energy by 0.04 eV on average (8% of the mean size, and at most 0.11 eV), and the change in the work of separation by 0.07 eV on average (8% of the mean size, and at most 0.18 eV). Harder searches on other potentials found a form over 0.05 eV lower, in the bulk or at the interface, in none of 20 random cases, and on the faces in 4 of 20. None of those tests had a compound wire or SiO2. This sort missed its lab check, of the sign of a guest's effect on adhesion. With the guest in the lowest form that counted on either face, r²SCAN (in some cases r²SCAN+rVV10) had the right sign in 12 of 13 cases where it lowers a measured adhesion, and in 6 of 11 where it raises one (3 of 11 before we found values on oxides' faces unsound, and stopped counting them). With the guest kept on the wire's face those were 9 of 13 and 9 of 11. Most of the measurements are loose, and a bare face can be far more reactive than a real one."], "members": [{"member": "Si in place of Al", "note": "The clean Al3Sc parts more easily within itself, so this isn't where the joint would break, and its own atoms may also gain by staying on the other face.", "r²SCAN": 0.02, "PBEsol": 0.2, "RPBE": 0.1}, {"member": "P in place of Al", "note": "The clean Al3Sc parts more easily within itself, so this isn't where the joint would break, and its own atoms may also gain by staying on the other face.", "r²SCAN": -0.71, "PBEsol": -0.53, "RPBE": -0.65}, {"member": "S in place of Al", "note": "In its lowest form at the interface the two sides have sheared by 0.4 Å, which one atom couldn't do to a wide interface, so its energy depends on the cell's coverage. The clean Al3Sc parts more easily within itself, so this isn't where the joint would break, and its own atoms may also gain by staying on the other face.", "r²SCAN": -1.41, "PBEsol": -1.18, "RPBE": -1.3}, {"member": "Cl in place of Al", "note": "In its lowest form at the interface the two sides have sheared by 0.4 Å, which one atom couldn't do to a wide interface, so its energy depends on the cell's coverage. The clean Al3Sc parts more easily within itself, so this isn't where the joint would break, and its own atoms may also gain by staying on the other face.", "r²SCAN": -1.94, "PBEsol": -1.76, "RPBE": -1.81}, {"member": "Sc in place of Al", "note": "The clean Al3Sc parts more easily within itself, so this isn't where the joint would break, and its own atoms may also gain by staying on the other face.", "r²SCAN": -0.52, "PBEsol": -0.5, "RPBE": -0.34}, {"member": "Ti in place of Al", "note": "The clean Al3Sc parts more easily within itself, so this isn't where the joint would break, and its own atoms may also gain by staying on the other face.", "r²SCAN": 0.14, "PBEsol": 0.23, "RPBE": 0.26}], "agreement": {"margin": 0.05, "all methods": {"on_each_member's_sign": {"agree": 5, "disagree": 0, "too_close_to_tell": 1}, "on_each_pair's_order": {"agree": 13, "disagree": 0, "too_close_to_tell": 2}}, "PBEsol against r²SCAN": {"on_each_member's_sign": {"agree": 5, "disagree": 0, "too_close_to_tell": 1}, "on_each_pair's_order": {"agree": 13, "disagree": 0, "too_close_to_tell": 2}, "mean_difference": 0.147, "mean_absolute_difference_as_percent_of_the_mean_size": 18.6, "mean_absolute_difference_in_changes_between_members_as_percent_of_their_mean_size": 8.9}, "RPBE against r²SCAN": {"on_each_member's_sign": {"agree": 5, "disagree": 0, "too_close_to_tell": 1}, "on_each_pair's_order": {"agree": 15, "disagree": 0}, "mean_difference": 0.113, "mean_absolute_difference_as_percent_of_the_mean_size": 14.3, "mean_absolute_difference_in_changes_between_members_as_percent_of_their_mean_size": 5.1}}}]}